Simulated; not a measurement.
{"formula": "SrLa2Co", "space_group": "P-3m1", "property": "relaxed structure and formation energy", "method": {"name": "r²SCAN", "program": "dft", "known_error": "On alloys and other crystals with few anions or none in our tests, it missed measured formation enthalpies by 0.05 eV per atom and volumes by 1.5% on average. Its competing phases and elements may have used any of our builds. Put on one zero, their energies agreed within 0.13 meV per atom in nine of ten, but about one magnetic run in fifty ended in another state."}, "notes": ["A learned potential took the relaxation's first steps, and DFT finished it. No distortion of lower symmetry was looked for, except any that an order of spins or orbitals brings, so the crystal may be unstable against one.", "The hull is built from a list of measured and predicted phases of these elements, in the same method. Most of those were relaxed by a learned potential and then loosely by DFT, which in a few left the potential's cell as it was.", "In our tests the cohesive energies of 22 transition metals missed by 0.4 eV per atom on average, and a compound carries its elements' errors in proportion.", "The states at the Fermi level are averaged over about 0.1 eV.", "r²SCAN puts the magnetic metals Cr, Fe and Co too low in energy beside many of their compounds, so one that has been made can seem unstable, most of all where that element is among its competing phases. In our tests, the formation energies of CoSb, Co₂P, Zr₂Co, HfCo₂, FeGe, FeSi and Cr₃Si lay about 0.1 to 0.2 eV per atom above measured ones, but those of Pt's alloys with Cr or Fe (CrPt₃, FePt, FePt₃ and Fe₃Pt) lay about as far below."], "caution": "Some of these results are doubtful; see the notes after them.", "values": {"formation_energy_eV_per_atom": 0.04, "energy_above_hull_meV_per_atom": 85, "cohesive_energy_eV_per_atom": 3.56, "band_gap_eV": 0.0, "states_at_fermi_level_per_eV_per_atom": 0.81, "unenhanced_sommerfeld_coefficient_mJ_per_K2_per_mol_of_atoms": 1.9, "density_g_per_cm3": 4.81, "volume_Å3_per_atom": 36.6, "magnetic_order": "ferromagnetic", "kind_of_order_is_decided_in_this_method": false, "net_moment_μB_per_formula_unit": 0.41, "dimensions_of_bonding": 3, "is_polar": false, "nearest_neighbours_Å": {"La–Co": 2.78, "Sr–Sr": 4.13}, "neighbours": {"Sr": "6 Sr at 4.13 Å and 6 La at 4.26 Å [cuboctahedron]", "La": "3 Co at 2.78 Å, 9 La (3 at 3.72 and 6 at 4.13 Å) and 3 Sr at 4.26 Å", "Co": "6 La at 2.78 Å [octahedron, angles 84 to 96°]"}, "lowest_mixture_of_other_formulas": [{"formula": "La4Co", "space_group": "I4_1/amd", "share_of_atoms": 0.417, "formation_energy_eV_per_atom": -0.05, "structure_is_from": "Alexandria"}, {"formula": "LaCo", "space_group": "P6_3/mmc", "share_of_atoms": 0.333, "formation_energy_eV_per_atom": -0.07, "structure_is_from": "our own calculations"}, {"formula": "Sr", "share_of_atoms": 0.25}], "energy_above_that_mixture_meV_per_atom": 85}, "structure": {"cell": {"a": 4.128, "c": 9.919}, "sites": [["Sr", "1a", 0, 0, 0], ["La", "2d", "1/3", "2/3", 0.3559], ["Co", "1b", 0, 0, 0.5]], "relaxed_in": "r²SCAN", "before_relaxation": {"source": "a calculated one from the Alexandria database", "space_group": "P-3m1", "cell": {"a": 4.122, "c": 9.848}, "sites": [["Sr", "1a", 0, 0, 0], ["La", "2d", "1/3", "2/3", 0.3529], ["Co", "1b", 0, 0, 0.5]]}}, "notes_on_the_results": {"notes": ["The formation energy is relative to fcc Sr (ferromagnetic in r²SCAN, unlike the real metal; the moments lower that metal by about 8 meV per Sr atom), double hcp La and ferromagnetic fcc Co (lower in r²SCAN than its usual form).", "Another structure of this formula, one from Alexandria in space group R3m, lies 5 meV per atom above the crystal, which counts as a tie, and has nearly the same volume.", "The magnetic order is undecided, since a rougher run with opposed spins, which are slight within the atomic spheres, ended near or below parallel spins and wasn't followed up. DFT often gives a metal weak moments that the real one lacks, so this one's may not be real."]}, "run_times": {"relaxation_and_ground_state": ["The learned potential PET-OMat, first guess at the structure, which DFT may not use (4 atoms): 8 s on 4 vCPUs (AMD EPYC).", "r²SCAN single point, 5 runs: from 10 s (4 atoms, 400 k-points, light settings) to 44 s (8 atoms, 200 k-points, spin-polarised, light settings) on 4 vCPUs (Intel Xeon), summing to 2.0 min.", "r²SCAN single point, 2 runs (8 atoms, 200 k-points, spin-polarised, light settings): 29 to 39 s each on 16 vCPUs (AMD EPYC).", "r²SCAN relaxation (4 atoms, 243 k-points, spin-polarised, 6 steps): 50 s on 4 vCPUs (Intel Xeon).", "r²SCAN relaxation, 2 runs (4 atoms, 1,792 k-points, 5 steps): 15 s and 47 s (spin-polarised) on 16 vCPUs (AMD EPYC).", "r²SCAN single point with band energies (4 atoms, 1,792 k-points, bands at 192 k-points, spin-polarised): 20 s on 16 vCPUs (AMD EPYC).", "Together these used 52 vCPU-minutes."]}}